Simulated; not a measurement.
{"formula": "Ag2HgGeTe2S2", "space_group": "C2", "property": "surface energy and band edges", "of": {"face": "(1 1 0)", "terminations": ["half a plane of Hg, with S at 1.05 Å beneath it as cut", "half a plane of Hg, with Te at 0.54 Å beneath it as cut"]}, "method": {"name": "r²SCAN+rVV10 on a slab", "program": "dft"}, "notes": ["The cut leaves half of one plane on each side, and a face that ends in a whole plane can have very different values.", "The cut breaks 2.5 Ag–S (2.49 Å), 2.5 Ag–Te (2.84 Å), 2.5 Hg–S (2.69 Å) and 2.5 Hg–Te (2.78 Å) bonds per nm², for the two new faces together.", "The slab's two sides differ, so its energy and stress are their means, and any pair of numbers is in the order of the terminations.", "The slab is bare and stoichiometric. A learned potential (PET-OMat) chose its cut and starting positions, from which r²SCAN+rVV10 relaxed it, with its middle held.", "The values leave out spin–orbit coupling.", "The remaining notes are on the crystal's structure and ground state.", "r²SCAN+rVV10 puts Cu's and Ag's filled d levels too high, so such a compound's gap is typically 0.6 to 1.1 eV too narrow, and can close.", "With spin–orbit coupling a gap in r²SCAN+rVV10 is usually too narrow, so it needn't be nearer the real one than the gap without."], "caution": "Some of these results are doubtful; see the notes after them.", "values": {"mean_surface_energy_J_per_m2": null, "ionisation_energy_eV": null, "electron_affinity_eV": null}, "structure": {"cell": {"a": 13.286, "b": 5.929, "c": 5.912, "beta": 114.69}, "sites": [["Ag", "4c", 0.245, 0, 0.3191], ["Hg", "2a", 0, 0.4226, 0], ["Ge", "2b", 0, 0.9197, 0.5], ["Te", "4c", 0.139, 0.1829, 0.8427], ["S", "4c", 0.1063, 0.7268, 0.3582]], "relaxed_in": "r²SCAN+rVV10", "starting_structure": "a calculated one from the Open Quantum Materials Database", "slab": {"atoms": 48, "thickness_A": 16.0, "surface_cell": {"a": 5.91, "b": 13.45, "gamma": 88.5}}}, "ground_state": {"method": "r²SCAN+rVV10", "program": "dft", "energy_above_hull_meV_per_atom": 47, "magnetic_order": "none"}, "notes_on_the_results": {"notes": ["More than 3.5 Å below the face, neighbouring atoms move 0.6 Å against each other as the slab relaxes, so it may no longer be a piece of this crystal. So its figures are unreliable, and none is given as a value."], "on_the_method": {"known_error": "None applies, since it gives no value."}}, "run_times": {"this_property": ["The learned potential PET-OMat, first guess at the structure, which DFT may not use (8 atoms): 10 s on 4 vCPUs (AMD EPYC).", "The learned potential PET-OMat, screening and relaxations of candidate slabs, 3 runs (at most 128 atoms): from 72 s (1 face) to 7.3 min (14 faces) on 16 vCPUs, summing to 10 min.", "r²SCAN+rVV10 relaxation in a fixed cell, 6 runs (cell with vacuum): from 35 s (24 atoms, 16 k-points, 7 steps) to 2.8 min (64 atoms, 8 k-points, 10 steps) on 16 vCPUs (AMD EPYC), summing to 9.7 min.", "r²SCAN+rVV10 single point, 20 runs: from 18 s (24 atoms, 25 k-points, cell with vacuum) to 4.8 min (64 atoms, 50 k-points, cell with vacuum) on 16 vCPUs (AMD EPYC), summing to 29 min.", "r²SCAN+rVV10 single point, 2 runs: 24 s (8 atoms, 150 k-points) and 29 s (24 atoms, 9 k-points, cell with vacuum) on 4 vCPUs (AMD EPYC).", "r²SCAN+rVV10 single point with band energies, 2 runs (cell with vacuum): 57 s (32 atoms, 25 k-points, bands at 28 k-points) and 3.0 min (64 atoms, 12 k-points, bands at 17 k-points) on 16 vCPUs (AMD EPYC).", "r²SCAN+rVV10 single point with band energies, 2 runs (8 atoms, bands at 1 k-point): 13 s (75 k-points) and 16 s (5×5×5 k-mesh) on 4 vCPUs (AMD EPYC).", "HSE06 single point with band energies (8 atoms, 75 k-points, bands at 3 k-points): 46 s on 16 vCPUs (Intel Xeon).", "HSE06 single point (8 atoms, 75 k-points): 53 s on 16 vCPUs (AMD EPYC).", "HSE06 single point, 2 runs (cell with vacuum): 61 s (24 atoms, 9 k-points) and 5.0 min (48 atoms, 6 k-points) on 16 vCPUs (AMD EPYC).", "Together these used 16 vCPU-hours.", "These runs were for 5 cuts of its faces together."]}}